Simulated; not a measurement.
{"material": "Au2ScAl", "space_group": "Fm-3m (225)", "method": "Plane-wave PAW DFT in our DFT code, on a perfect, fully ordered crystal, which may really be disordered, or stable only at another pressure or temperature. The main method, r²SCAN, relaxed it at 0 K within its space group, and searched its primitive cell for a lower electronic or magnetic state. Its Fermi surface is in r²SCAN, PBEsol, LAK (the meta-GGA of Lebeda, Aschebrock and Kümmel), HSE06 and r²SCAN with spin–orbit coupling, all from that structure and any moments, with no further search. Spin–orbit coupling is left out unless it's named. The interpolated bands were cut into sheets at a row of energies, for a thermal mean at 295 K, and Chambers's formula was summed over the electrons' semiclassical orbits on them, without magnetic breakdown. Except in any section on phonons, the scattering isn't calculated. Every state is assumed to have either the same mean free path λ or the same relaxation time, whose size then cancels from the weak-field Hall coefficient.", "definitions": "The Hall tensor R is that of E = (R B) × J, and is negative for electrons. Its mean is a third of its trace. The Hall density is 1/|eR|, from that mean, and counts the carriers only for a single round pocket. ρλ is the resistivity times an equal path, and its mean is that of the mean conductivity. The Hall mobility is the size of the mean R over the mean resistivity, so in an anisotropic metal it mixes directions. It's left out where the anisotropy is extreme, or puts it above the mobility for every choice of axes. The ballistic conductance is per area of the named plane. x lies along a, y in the plane of a and b, and z at right angles to both.", "tests": "Our tests, as shares of a Hall tensor's largest component (or of 0.5e-10 m³/C, if that is more), for assumed scattering: in the main method, finer meshes and sheets moved about 4,000 metals' tensors at 0 K by a median 0.3%, about one in 100 by over 10%, and the worst by 56%. Our own sum over the triangles stands in for the orbits where the usual sheets failed, where ρλ differs over tenfold between directions, or where the tensors at 0 and 295 K lie very far apart. In PBEsol, VASP with BoltzTraP2 repeated 131 cells of up to 8 atoms within a median 2.5% for equal paths and 5% for equal times, though a tenth were over about 20% off, and the worst 73%. The finer settings moved the mean transverse magnetoresistance at 100 T nm by a median 0.3% of itself and up to 20%, where it's over 0.001%. HSE06's k-mesh is twice as coarse as the others', and neither it nor the phonons' meshes were tested.", "lab_check": "Our Hall coefficients missed their lab check, which was fixed beforehand for equal paths. In 15 nonmagnetic compounds at room temperature, two of them silicides and none an aluminide, the main method's differed from the measured ones by a median 59%, with one sign wrong, and 5 of 14 elements' signs were wrong too. For equal times the compounds' differed by 57%, with no sign wrong. With the phonons' own scattering they differed by 39%, with no sign wrong, in the 14 that gave a value. Most of the measurements are of films or were read off figures, and three doubtful ones were left out. Other studies of three of our worst misses, which we looked for only afterwards, differ from those used by up to tenfold and lie nearer to ours, so these figures may overstate our errors up to twofold.", "series": ["Crystals in Fm-3m with 1 Al, 2 Au and 1 X in the primitive cell: Hall coefficients", "Crystals in Fm-3m with 1 Al, 1 Sc and 2 X in the primitive cell: Hall coefficients"], "with_the_phonons'_scattering": {"method": "The linearised Boltzmann equation was solved at 295 K, at each functional's own 0 K lattice and without spin–orbit coupling, with harmonic phonons and their couplings from density-functional perturbation theory. It leaves out thermal expansion, anharmonicity, defects and all other scattering. The mean free path is ρλ over the resistivity, averaged over three axes.", "doubts": ["Some of these results are doubtful; see the notes after them."], "by_method": {"r²SCAN": {"Hall_coefficient_1e-10_m3_C": 0.677, "resistivity_uohm_cm": 42.4, "mean_free_path_nm": 2.44, "Hall_mobility_cm2_V_s": 1.6, "cell_lengths_A": [6.549, 6.549, 6.549]}, "PBEsol": {"Hall_coefficient_1e-10_m3_C": 0.75, "resistivity_uohm_cm": 39.2, "mean_free_path_nm": 2.59, "Hall_mobility_cm2_V_s": 1.9, "cell_lengths_A": [6.509, 6.509, 6.509]}, "RPBE": {"Hall_coefficient_1e-10_m3_C": 0.603, "resistivity_uohm_cm": 33.4, "mean_free_path_nm": 3.16, "Hall_mobility_cm2_V_s": 1.8, "cell_lengths_A": [6.654, 6.654, 6.654]}}, "the_resistivity's_lab_check": "This method missed its lab check. At room temperature the main method differed from the measured phonon-limited resistivities of 10 compounds by a factor of 1.6 on average (7 too low). Studies of one compound can differ by 70%. It differed from 16 less certain values, most of which include defects' resistance, by a factor of 1.9 on average (15 too low).", "notes_on_the_results": {"doubts": ["In r²SCAN, PBEsol and RPBE the program warned that its phonons hadn't converged with their meshes."]}}, "Hall_coefficient_at_295_K_for_assumed_scattering_1e-10_m3_C": {"r²SCAN": {"equal_mean_free_paths": 1.26, "equal_relaxation_times": 0.056}, "PBEsol": {"equal_mean_free_paths": 1.3, "equal_relaxation_times": 0.115}, "LAK": {"equal_mean_free_paths": 1.04, "equal_relaxation_times": -0.078}, "HSE06": {"equal_mean_free_paths": 1.47, "equal_relaxation_times": 0.188}, "r²SCAN with spin–orbit coupling": {"equal_mean_free_paths": 0.577, "equal_relaxation_times": -0.286}}, "its_mean_for_equal_paths": {"sign": "All 5 methods with a value have it positive, though they share that assumption.", "range_across_methods_1e-10_m3_C": 0.893, "as_percent_of_their_mean_size": 79.0, "equal_times_give_the_opposite_sign_in": ["LAK", "r²SCAN with spin–orbit coupling"]}, "from_that_mean": {"r²SCAN": {"sign": "as of holes", "Hall_density_1e22_per_cm3": 4.96, "Hall_density_per_atom": 0.871, "Hall_mobility_for_each_nm_of_path_cm2_V_s": 1.21}, "PBEsol": {"sign": "as of holes", "Hall_density_1e22_per_cm3": 4.81, "Hall_density_per_atom": 0.845, "Hall_mobility_for_each_nm_of_path_cm2_V_s": 1.27}, "HSE06": {"sign": "as of holes", "Hall_density_1e22_per_cm3": 4.25, "Hall_density_per_atom": 0.746, "Hall_mobility_for_each_nm_of_path_cm2_V_s": 1.37}}, "by_band_in_r²SCAN_for_equal_paths": {"about": "The bands near the Fermi level, upwards in energy, but for those with next to no part. Two that a screw axis sticks together on a face of the zone count as one.", "bands": [{"percent_of_the_conductivity": 0.8, "part_of_the_mean_Hall_coefficient_1e-10_m3_C": 0.327}, {"percent_of_the_conductivity": 59.7, "part_of_the_mean_Hall_coefficient_1e-10_m3_C": 2.6}, {"percent_of_the_conductivity": 39.5, "part_of_the_mean_Hall_coefficient_1e-10_m3_C": -1.67}]}, "magnetoresistance": {"about": "The rise of the resistivity in a field, in % and to no finer than 0.001, for equal paths. It depends only on the field times the path. A mean is over fields and currents along x, y and z. These values have no lab check.", "transverse_mean": {"r²SCAN": {"100 T nm": 1.3, "1000 T nm": 40.0}, "PBEsol": {"100 T nm": 1.3, "1000 T nm": 41.0}, "LAK": {"100 T nm": 1.3, "1000 T nm": 40.0}, "HSE06": {"100 T nm": 1.2, "1000 T nm": 41.0}, "r²SCAN with spin–orbit coupling": {"100 T nm": 0.99, "1000 T nm": 38.0}}, "longitudinal_mean": {"r²SCAN": {"100 T nm": 0.83, "1000 T nm": 10.0}, "PBEsol": {"100 T nm": 0.83, "1000 T nm": 11.0}, "LAK": {"100 T nm": 0.89, "1000 T nm": 11.0}, "HSE06": {"100 T nm": 0.74, "1000 T nm": 9.8}, "r²SCAN with spin–orbit coupling": {"100 T nm": 0.46, "1000 T nm": 9.6}}}, "Fermi_surface": {"r²SCAN": {"rho_lambda_1e-16_ohm_m2": 10.4, "mean_speed_1e5_m_s": 8.27, "ballistic_conductance_1e15_S_m2": {"(001)": 0.689, "(110)": 0.717, "(111)": 0.764}}, "PBEsol": {"rho_lambda_1e-16_ohm_m2": 10.2, "mean_speed_1e5_m_s": 7.79, "ballistic_conductance_1e15_S_m2": {"(001)": 0.697, "(110)": 0.726, "(111)": 0.771}}, "LAK": {"rho_lambda_1e-16_ohm_m2": 10.6, "mean_speed_1e5_m_s": 8.44, "ballistic_conductance_1e15_S_m2": {"(001)": 0.677, "(110)": 0.701, "(111)": 0.748}}, "HSE06": {"rho_lambda_1e-16_ohm_m2": 10.7, "mean_speed_1e5_m_s": 9.33, "ballistic_conductance_1e15_S_m2": {"(001)": 0.665, "(110)": 0.69, "(111)": 0.737}}, "r²SCAN with spin–orbit coupling": {"rho_lambda_1e-16_ohm_m2": 10.8, "mean_speed_1e5_m_s": 8.05, "ballistic_conductance_1e15_S_m2": {"(001)": 0.657, "(110)": 0.689, "(111)": 0.733}}}, "at_0_K": {"Hall_coefficient_1e-10_m3_C": {"r²SCAN": {"equal_mean_free_paths": 0.526, "equal_relaxation_times": -0.02}}, "largest_change_of_a_component_with_finer_meshes_and_sheets_in_r²SCAN": {"equal_mean_free_paths": {"1e-10_m3_C": 0.004, "percent_of_the_largest_component": 0.8}, "equal_relaxation_times": {"1e-10_m3_C": 0.002, "percent_of_the_largest_component": 10.0}}}, "copper_calculated_likewise": {"Hall_coefficient_at_295_K_1e-10_m3_C": {"with_the_phonons'_scattering": {"r²SCAN": -0.399, "PBEsol": -0.389, "RPBE": -0.477}, "equal_mean_free_paths": {"r²SCAN": -0.357, "PBEsol": -0.358, "LAK": -0.35, "HSE06": -0.375}, "equal_relaxation_times": {"r²SCAN": -0.452, "PBEsol": -0.453, "LAK": -0.444, "HSE06": -0.472}}, "transverse_magnetoresistance_at_100_T_nm_percent": {"r²SCAN": 0.027, "PBEsol": 0.027, "LAK": 0.027, "HSE06": 0.028}}, "structure_in_r²SCAN": {"conventional_cell": {"lengths_A": [6.5493, 6.5493, 6.5493], "angles_deg": [90.0, 90.0, 90.0]}, "primitive_vectors_A": [[0.0, 3.2747, 3.2747], [3.2747, 0.0, 3.2747], [3.2747, 3.2747, 0.0]], "fractional_sites": [["Sc", 0.5, 0.5, 0.5], ["Al", 0.0, 0.0, 0.0], ["Au", 0.75, 0.75, 0.75], ["Au", 0.25, 0.25, 0.25]]}, "run_times": ["r²SCAN relaxation of the crystal, with a search for lower electronic states, in our DFT code (4 atoms): 38 s on 32 vCPUs (AMD EPYC).", "r²SCAN Fermi sheets at 295 K, with their orbits in a magnetic field, in our DFT code (4 atoms): 381 s on 16 vCPUs (Intel Xeon).", "r²SCAN Fermi sheets at 0 K, with their orbits in a magnetic field, in our DFT code, 2 runs (4 atoms): 18 to 66 s each on 16 vCPUs (Intel Xeon).", "PBEsol Fermi sheets at 295 K, with their orbits in a magnetic field, in our DFT code (4 atoms): 327 s on 16 vCPUs (Intel Xeon).", "LAK Fermi sheets at 295 K, with their orbits in a magnetic field, in our DFT code (4 atoms): 254 s on 16 vCPUs (Intel Xeon).", "HSE06 Fermi sheets at 295 K, with their orbits in a magnetic field, in our DFT code (4 atoms): 289 s on 16 vCPUs (Intel Xeon).", "r²SCAN with spin–orbit coupling Fermi sheets at 295 K, with their orbits in a magnetic field, in our DFT code (4 atoms): 208 s on 16 vCPUs (Intel Xeon).", "r²SCAN phonons and their Hall coefficient, in our DFT code (4 atoms): 619 s on 32 vCPUs (AMD EPYC).", "PBEsol relaxation of the crystal, with a search for lower electronic states, in our DFT code (4 atoms): 39 s on 32 vCPUs (AMD EPYC).", "PBEsol phonons and their Hall coefficient, in our DFT code (4 atoms): 1,531 s on 32 vCPUs (Intel Xeon).", "RPBE relaxation of the crystal, with a search for lower electronic states, in our DFT code (4 atoms): 29 s on 32 vCPUs (AMD EPYC).", "RPBE phonons and their Hall coefficient, in our DFT code (4 atoms): 787 s on 32 vCPUs (AMD EPYC 9755)."]}